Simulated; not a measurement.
{"formula": "Ta2NbIr", "space_group": "P4_2/mmc", "property": "optical response and colour of a metal", "method": {"name": "r²SCAN", "program": "dft", "known_error": "In our tests on 21 metals, its reflectance near 633 nm missed the measured one by 4 percentage points in the median, but by 19 to 28 in copper, TiN and AuAl₂, and in an earlier test by 38 in VN."}, "notes": ["The spectrum is that of independent particles, without local fields or spin–orbit coupling. The free electrons' damping isn't calculated, but taken as 0.1 eV. The transitions between bands are smeared by 0.1 eV, and their lifetimes, which would smooth peaks and dips, are left out.", "A reflectance is a flat surface's at normal incidence, and the colour is that of its mirror reflection in daylight. They and ε are means over polarisations. The film is free-standing and has that mean ε, and the sunlight is AM1.5G. The sphere is far smaller than the wavelength, and a value for a range is a mean over photon energy. The dip is the lowest clear local minimum from 390 to 750 nm, and its place is only rough.", "The lowest plasmon is taken as the first energy at which ε₁ rises through zero with an ε₂ under 2, or under 5 if that zero is sharp. The strongest peak of energy loss can lie far higher. Over 8 eV ε₁ often grazes zero, so the plasmon can be many eV wide, and another zero could have counted. Its energy hasn't been tested against measurement."], "structure": {"cell": {"a": 5.16, "c": 5.11}, "sites": [["Ta", "4j", 0.2494, 0, 0], ["Nb", "2f", 0.5, 0.5, 0.25], ["Ir", "2c", 0, 0.5, 0]], "relaxed_in": "r²SCAN", "starting_structure": "a calculated one from the Open Quantum Materials Database"}, "values": {"unscreened_plasma_energy_of_free_electrons_eV": 3.97, "polarisation_of_plasmon_and_onset": "none, as they are those of the mean ε", "lowest_plasmon_eV": 23.05, "interband_onset_eV": null, "reflectance_percent": {"450 nm": 66, "550 nm": 63, "633 nm": 62, "650 nm": 62}, "permittivity_at_633_nm": {"ε1": 3.5, "ε2": 38}, "dip_in_reflectance": {"wavelength_nm": 720, "reflectance_percent": 61}, "interband_ε2": {"0.5 eV": 77, "0.75 eV": 66, "1 eV": 57, "1.25 eV": 40, "1.5 eV": 42, "2 eV": 38, "3 eV": 19, "5 eV": 9.7}, "colour_CIELAB": {"L*": 83, "a*": 0, "b*": -2, "C*": 2}, "sunlight_absorbed_by_an_opaque_piece_percent": 36, "daylight_through_a_10_nm_film_percent": 11, "width_of_hyperbolic_range_eV": 0.0, "absorption_of_a_small_sphere_in_water_um2_per_um3": {"400 to 700 nm": 9.0, "700 to 1350 nm": 3.2}, "mean_interband_ε2_from_800_to_2500_nm": 56}, "ground_state": {"method": "r²SCAN", "program": "dft", "energy_above_hull_meV_per_atom": 0, "magnetic_order": "none"}, "notes_on_the_results": {"notes": ["The free electrons' plasma energy is 3.97 eV (3.9 across c and 4.0 along c). The mean ε₁ first rises through zero at 0.41 eV, but with an ε₂ of 85 that is too damped to count as a plasmon. The lowest zero that is sharp, or has little loss, is the plasmon at 23.05 eV.", "Up to 8 eV, the mean ε₂ of the transitions between bands has a local peak of 81 at 0.6 eV. It is already over 1 at 0.3 eV, the lowest energy that is looked at, so no onset is given. A clear window, in which it stays under 1 just above the plasmon, is looked for only where the plasmon lies under 5 eV.", "The absorption of a small sphere of it in water has no strong, clear peak between 0.5 and 5 eV, but rises to 48 μm² per μm³ by 5 eV. The sphere's plasmon needs ε₁ near −3.5 and a small ε₂.", "From 5.12 eV to 5.50 eV, ε₁ is negative for one polarisation and positive for another, and that is the widest of several such stretches. But to count as hyperbolic it has to be larger in size than ε₂ in both, and no such range is 0.05 eV wide. Within that stretch it comes nearest at 5.31 eV, where ε is 0.87 + 11i across c and −0.87 + 11i along c."]}, "run_times": {"this_property": ["r²SCAN single point with independent-particle optics (8 atoms, 432 k-points, 139 bands, k·p interpolation between the k-points): 1.7 min on 4 vCPUs (AMD EPYC)."]}}